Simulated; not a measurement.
{"formula": "Cu6SnWSe8", "space_group": "F-43m", "property": "point defect", "of": {"defect": "Gd on Cu's site"}, "method": {"name": "DD-RSH-CAM supercell at one k-point, with the atoms held where r²SCAN left them after a search in PBEsol, and corrected for its size, with the 4f electrons of Gd held in the core, as many as Gd³⁺ has", "program": "VASP 6.6.1, with our DFT code for the band gap and the permittivities, and pydefect 0.10.1 for the correction", "known_error": "This sort of defect wasn't checked systematically, but donors' levels deeper than 0.1 eV were 0.4 eV from measured ones on average, and anion vacancies' 0.2 eV; any level at which the 4f shell of Gd gains or loses an electron is missing, and so is any charge that needs one."}, "notes": ["Those differ slightly, which adds to the error of any difference between the runs, and can by itself fail a check.", "Charges from +2 to 0 were calculated, in a supercell of 64 atoms whose images lie 11.3 Å apart. There, at one mean-value k-point, away from Γ, VASP relaxed twelve defect structures with PBEsol, and then, with r²SCAN, the best at each charge that the defect held. A relaxation stops, often at its first step in the second functional, once it is predicted to gain under 4 meV more in the first or 8 meV in the second, and that gain is counted. One that runs out of steps may have up to 50 meV left. The size correction (after Kumagai and Oba) uses a static permittivity of 9.5, from our DFT code's perturbation theory with r²SCAN. That functional gives this crystal a direct gap of only 0.38 eV, so the permittivity is a rough one, from a coarse k-mesh that avoids the points of high symmetry.", "Only the nearest neighbours are listed, so longer bonds may be left out.", "The remaining notes are on the crystal's structure and ground state.", "r²SCAN puts Cu's and Ag's filled d levels too high, so such a compound's gap is typically 0.6 to 1.1 eV too narrow, and can close."], "caution": "Some of these results are doubtful; see the notes after them.", "structure": {"cell": {"a": 11.293}, "sites": [["Cu", "24f", 0.2468, 0, 0], ["Sn", "4c", 0.25, 0.25, 0.25], ["W", "4a", 0, 0, 0], ["Se", "16e", 0.3816, 0.3816, 0.3816], ["Se", "16e", 0.8775, 0.8775, 0.8775]], "relaxed_in": "r²SCAN", "starting_structure": "a calculated one from the Open Quantum Materials Database"}, "values": {"host_band_gap_eV": 1.45, "stable_charges": [2, 1, 0], "further_charges_may_be_stable": true, "transition_levels": [{"charges": "+2/+1", "above_valence_band_eV": 0.43, "below_conduction_band_eV": 1.03}, {"charges": "+1/0", "above_valence_band_eV": 0.98, "below_conduction_band_eV": 0.47}]}, "ground_state": {"method": "r²SCAN", "program": "our DFT code", "energy_above_hull_meV_per_atom": 0, "magnetic_order": "none"}, "notes_on_the_results": {"notes": ["VASP then ran DD-RSH-CAM on four of the defect's structures and on the perfect cell, with the atoms held. Those are the states that were stable in r²SCAN or might become so, and the hybrid hasn't tested any other charge. The valence-band top is the perfect cell's highest level, moved by r²SCAN's step from its k-point to the true top, and the gap of 1.5 eV is DD-RSH-CAM's by our DFT code. These values leave out spin–orbit coupling, which narrows the ground state's gap by 0.03 eV. DD-RSH-CAM's share of exact exchange falls from 100% at short range to 11% at long range, which is the inverse of the crystal's electronic permittivity, and is half way between at 0.4 Å. Where a band edge is made of d levels whose shell isn't full, DD-RSH-CAM's gap can be far too wide: by 1 to 3 eV in the monoxides from MnO to NiO (Liu et al., 2020, J. Phys.: Condens. Matter 32, 015502). In our tests it is 0.7 eV too wide in TiO₂, whose shell is empty, and in LiCoO₂, whose cobalt has no moment, it is 6.5 eV where HSE06 gives 4.2. In our tests DD-RSH-CAM gives Cu₂O its measured gap, but makes those of CuCl, CuBr and CuI 0.5 to 0.8 eV too wide.", "As the Fermi level rises through the gap, the defect's charge goes from +2 to +1, then 0. (+2/+1) lies 0.43 eV above the valence-band top and 1.03 eV below the conduction-band bottom. (+1/0) lies 0.98 eV above the valence-band top and 0.47 eV below the conduction-band bottom. No negative state was found to be stable in the gap.", "Counting from the valence-band top, the study from r²SCAN's energies, in HSE06's gap of 1.1 eV, has (+2/+1) at 0.53 eV; (+1/0) not settled. That puts (+2/+1) 0.52 eV below HSE06's conduction-band bottom. That study's energy at a charge of +1 isn't plain r²SCAN's, whose self-interaction tends to spread a carrier. The trapped electron's energy is taken from its orbital, as calculated in the same structure without that carrier. Not all of that study's levels are settled.", "At a charge of +2, it has 3 Se at 2.72 to 2.80 Å and 2 Cu at 3.04 Å, where Cu had 4 Se at 2.42 Å and 1 W at 2.79 Å (of which 1 W is now 3.86 Å away and 1 Se is now 3.50 Å away), and lies 1.6 Å off the site. At a charge of +1, with one unpaired electron and 74% of the atoms' spin on one W, it has 4 Se at 2.71 to 2.87 Å, where Cu had 4 Se at 2.42 Å and 1 W at 2.79 Å (of which 1 W is now 3.38 Å away), and lies 0.8 Å off the site. At a charge of 0, it has 4 Se at 2.72 Å and 1 W at 3.04 Å, where Cu had 4 Se at 2.42 Å and 1 W at 2.79 Å.", "With self-interaction taken out, the study in r²SCAN traps an electron 0.52 eV from the conduction-band bottom, at a charge of +1. Methods can differ by half an eV or more on such a carrier, even on one structure.", "The 4f electrons of Gd are held in the core, so any band edge, level or trapping that they would bring is left out. No run was made at a negative charge, since the search stops where PBEsol shows no level of the defect's own for more electrons, so such a state isn't ruled out.", "The remaining notes are on the crystal's structure and ground state.", "The ground state's band edges weren't searched for again with spin–orbit coupling, so its gap with that may be too wide."]}, "run_times": {"this_property": ["Our DFT code, r²SCAN DFPT permittivity and Born charges with their ground state (16 atoms, 5×5×5 k-mesh, further k-points of its own for the field's response): 83 s on 16 vCPUs (AMD EPYC).", "Our DFT code, RPA@r²SCAN dielectric matrix at one q-point with its ground state (16 atoms, 1 k-point, 1,502 empty bands, 150 eV screening cutoff): 34 s on 16 vCPUs (AMD EPYC).", "Our DFT code, DD-RSH-CAM single point (16 atoms, 4×4×4 k-mesh): 2.2 min on 16 vCPUs (AMD EPYC).", "Our DFT code, r²SCAN single point (16 atoms, 3×3×3 k-mesh): 7 s on 4 vCPUs (AMD EPYC).", "Our DFT code, HSE06 single point (16 atoms, 4×4×4 k-mesh): 77 s on 16 vCPUs (AMD EPYC).", "Our DFT code, r²SCAN single point with band energies (16 atoms, 4×4×4 k-mesh, bands at 4 k-points): 15 s on 4 vCPUs (AMD EPYC).", "Our DFT code, r²SCAN DFPT permittivity and Born charges with their ground state (16 atoms, 3×3×3 k-mesh): 2.1 min on 16 vCPUs (AMD EPYC).", "Our DFT code, r²SCAN DFPT Γ-point phonons with their ground state (16 atoms, 3×3×3 k-mesh): 19 min on 16 vCPUs (AMD EPYC).", "pydefect, finite-size charge corrections, 15 runs: 2 to 7 s each on 4 vCPUs (AMD EPYC), summing to 51 s.", "Its runs, timed or not, include those on the perfect crystal, and the semilocal search for the defect's structures."]}}